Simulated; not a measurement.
{"formula": "Ca6P3O", "space_group": "Cmc2_1", "property": "electric field gradients and quadrupole couplings", "method": {"name": "r²SCAN+rVV10", "program": "dft", "known_error": "In our tests on 74 crystals, none a known magnet or with a U, 83 quadrupole couplings lay typically 10% from the measured ones, but small ones can be far off, and in four salts with nearly degenerate d orbitals Fe's Mössbauer splittings were mostly 1.6 to 3 times too large."}, "notes": ["The gradients are for atoms at rest. Vzz is the tensor's principal value of largest size. A coupling is the size of eQVzz/h, for the isotope's tabulated quadrupole moment Q (Stone, IAEA, INDC(NDS)-0833, 2021). A site's number counts its element's sites in the structure's order.", "The gradients are those of the magnetic state, whose order, uneven filling of the orbitals or slight distortion can give a site a gradient or an asymmetry that the structure's symmetry forbids. Where it makes a site's atoms differ, the largest is given. An NQR line leaves out the hyperfine field of that order, which would split it."], "caution": "Some of these results are doubtful; see the notes after them.", "structure": {"cell": {"a": 11.118, "b": 13.734, "c": 6.687}, "sites": [["Ca", "4a", 0, 0.0413, 0], ["Ca", "4a", 0, 0.2174, 0.4853], ["Ca", "8b", 0.1485, 0.2616, 1.0004], ["Ca", "8b", 0.1561, 0.4812, 0.4696], ["P", "4a", 0, 0.3844, 0.7511], ["P", "8b", 0.1828, 0.1067, 0.6972], ["O", "4a", 0, 0.1822, 0.1586]], "relaxed_in": "r²SCAN+rVV10", "starting_structure": "a calculated one from the Alexandria database"}, "values": {"sites": {"Ca1": {"Vzz_1e21_V_per_m2": -1.81, "asymmetry": 0.45, "isotope": "43Ca", "quadrupole_coupling_size_MHz": 1.78, "highest_NQR_line_MHz": 0.374}, "Ca2": {"Vzz_1e21_V_per_m2": -5.14, "asymmetry": 0.26, "isotope": "43Ca", "quadrupole_coupling_size_MHz": 5.07, "highest_NQR_line_MHz": 1.08}, "Ca3": {"Vzz_1e21_V_per_m2": -3.06, "asymmetry": 0.73, "isotope": "43Ca", "quadrupole_coupling_size_MHz": 3.02, "highest_NQR_line_MHz": 0.611}, "Ca4": {"Vzz_1e21_V_per_m2": 1.67, "asymmetry": 0.86, "isotope": "43Ca", "quadrupole_coupling_size_MHz": 1.65, "highest_NQR_line_MHz": 0.326}, "P1": {"Vzz_1e21_V_per_m2": -1.89, "asymmetry": 0.28}, "P2": {"Vzz_1e21_V_per_m2": 2.34, "asymmetry": 0.87}, "O": {"Vzz_1e21_V_per_m2": -1.09, "asymmetry": 0.16, "Vzz_axis": "towards a neighbouring Ca", "isotope": "17O", "quadrupole_coupling_size_MHz": 0.674, "highest_NQR_line_MHz": 0.201}}}, "ground_state": {"method": "r²SCAN+rVV10", "program": "dft", "energy_above_hull_meV_per_atom": 115, "magnetic_order": "ferromagnetic", "kind_of_order_is_decided_in_this_method": false}, "notes_on_the_results": {"notes": ["At O, a coarser mesh of k-points changes the gradient by 12%.", "By Löwdin's projections, O's p orbital along the axis of Vzz holds 1.69 electrons, and the two across it 1.68 each on average. These counts move charge from anions to cations, so they compare only between sites with like neighbours, and to about 0.03 electron. In our tests an imbalance of under 0.2 electron followed the gradient poorly.", "At Ca1, Ca2, Ca3, Ca4, P1 and P2, a coarser mesh of k-points may change the gradient by up to a quarter, or by 0.04 × 10²¹ V/m² where it is small.", "Where the asymmetry is near 1, Vzz's sign and axis say little.", "The remaining notes are on the crystal's structure and ground state.", "The magnetic order is undecided, since a rougher run with opposed spins, which are slight within the atomic spheres, ended near or below parallel spins and wasn't followed up. DFT often gives a metal weak moments that the real one lacks, so this one's may not be real."]}, "run_times": {"this_property": ["r²SCAN+rVV10 single point with electric field gradients, 2 runs (20 atoms, spin-polarised): 5.1 min (192 k-points) and 7.5 min (360 k-points) on 16 vCPUs (Intel Xeon).", "r²SCAN+rVV10 single point (20 atoms, 192 k-points, spin-polarised): 6.7 min on 16 vCPUs (Intel Xeon).", "Together these used 5.2 vCPU-hours."]}}